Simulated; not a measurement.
{"formula": "FeZn2Al", "space_group": "I4/mmm", "property": "magnetic moments under pressure", "method": {"name": "r²SCAN, from cells of slightly less and more volume with the shape and atoms relaxed, at 0 K", "program": "dft", "known_error": "In our tests of r²SCAN on three strongly magnetic metals, the net moment's fall with pressure was within 12% of the measured one in two of them, but three times too small in YFe₂, and in 29 crystals whose d ln m/d ln V was 1 or more, another meta-GGA found no magnetic order in half, and typically differed by a factor of two in the rest."}, "notes": ["The remaining notes are on the crystal's structure and ground state.", "r²SCAN puts the magnetic metals Cr, Fe and Co too low in energy beside many of their compounds, so one that has been made can seem unstable, most of all where that element is among its competing phases.", "r²SCAN can give a metal moments that are too large, or that the real one lacks, and can choose the wrong order."], "structure": {"cell": {"a": 3.64, "c": 7.907}, "sites": [["Fe", "2a", 0, 0, 0], ["Zn", "4d", 0, 0.5, 0.25], ["Al", "2b", 0, 0, 0.5]], "relaxed_in": "r²SCAN", "starting_structure": "a calculated one from the Alexandria database"}, "values": {"log_moment_slope_with_log_volume": 1.32, "hydrostatic_bulk_modulus_GPa": 119}, "ground_state": {"method": "r²SCAN", "program": "dft", "energy_above_hull_meV_per_atom": 40, "magnetic_order": "antiferromagnetic"}, "notes_on_the_results": {"notes": ["With 2% less and more volume (steps of 0.02 in ln V), and the shape and atoms relaxed, in the same magnetic order, the pressure changes by +2.48 and −2.26 GPa, which is a bulk modulus of 119 GPa. Each 1% of volume changes a by 0.37% and c by 0.25%.", "The integral of the spin density's size, which is 0.65 μB per atom, changes by −2.66% when squeezed and by +2.61% when stretched, so d ln m/d ln V is 1.32."]}, "run_times": {"this_property": ["r²SCAN relaxation in a fixed cell, 7 runs (8 atoms, 800 k-points, spin-polarised, 1 step): 5 to 11 s each on 16 vCPUs, summing to 54 s."]}}